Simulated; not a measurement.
{"formula": "Y2RhIrAl4", "space_group": "Amm2", "property": "electric field gradients and quadrupole couplings", "method": {"name": "r²SCAN", "program": "dft", "known_error": "These runs use's own PAW data, which differ from the ground state's."}, "notes": ["The gradients are for atoms at rest. Vzz is the tensor's principal value of largest size. A coupling is the size of eQVzz/h, for the isotope's tabulated quadrupole moment Q (Stone, IAEA, INDC(NDS)-0833, 2021). A site's number counts its element's sites in the structure's order.", "Spin–orbit coupling is left out, which can move the gradients at and beside Ir. In our tests it moved some heavy elements' by next to nothing, and Bi's in Bi₂Se₃ by over half."], "caution": "Some of these results are doubtful; see the notes after them.", "values": {"sites": {"Y1": {"Vzz_1e21_V_per_m2": -8.46, "asymmetry": 0.81}, "Y2": {"Vzz_1e21_V_per_m2": -10.8, "asymmetry": 0.66}, "Rh": {"Vzz_1e21_V_per_m2": 3.75, "asymmetry": 0.54}, "Ir": {"Vzz_1e21_V_per_m2": -9.62, "asymmetry": 0.64, "Vzz_axis": "along b", "isotope": "191Ir", "quadrupole_coupling_size_MHz": 190, "highest_NQR_line_MHz": 101}, "Al1": {"Vzz_1e21_V_per_m2": 2.58, "asymmetry": 0.41, "isotope": "27Al", "quadrupole_coupling_size_MHz": 9.15, "highest_NQR_line_MHz": 2.66}, "Al2": {"Vzz_1e21_V_per_m2": 2.67, "asymmetry": 0.02, "isotope": "27Al", "quadrupole_coupling_size_MHz": 9.46, "highest_NQR_line_MHz": 2.84}}}, "structure": {"cell": {"a": 7.121, "b": 4.165, "c": 10.224}, "sites": [["Y", "2a", 0, 0, 0], ["Y", "2b", 0.5, 0, 0.1271], ["Rh", "2a", 0, 0, 0.2762], ["Ir", "2b", 0.5, 0, 0.8474], ["Al", "4c", 0.1939, 0, 0.7204], ["Al", "4c", 0.3055, 0, 0.4044]], "relaxed_in": "r²SCAN", "starting_structure": "a calculated one from the Open Quantum Materials Database"}, "ground_state": {"method": "r²SCAN", "program": "dft", "energy_above_hull_meV_per_atom": 31, "magnetic_order": "none"}, "notes_on_the_results": {"notes": ["By Löwdin's projections in the DFT code, Ir's d orbitals hold 8.20 electrons, and dxy + dx²−y² − (dxz + dyz)/2 − dz² is −0.01, with z along the axis of Vzz. These counts move charge from anions to cations, so they compare only between sites with like neighbours, and to about 0.03 electron. A positive imbalance makes Vzz more positive, but uneven p orbitals, which aren't counted, often outweigh it.", "The gradient at Ir is less sure than the known error says.", "At Y1, Y2, Rh, Al1 and Al2, a coarser mesh of k-points may change the gradient by up to a quarter, or by 0.04 × 10²¹ V/m² where it is small.", "Where the asymmetry is near 1, Vzz's sign and axis say little."]}, "run_times": {"this_property": ["r²SCAN single point with electric field gradients (8 atoms, 2,700 k-points): 4.2 min on 4 vCPUs (Intel Xeon).", "r²SCAN single point with electric field gradients on a coarser k-mesh as a check (8 atoms, 1,344 k-points): 61 s on 4 vCPUs (Intel Xeon).", "r²SCAN single point (8 atoms, 600 k-points): 39 s on 4 vCPUs (AMD EPYC).", "Together these used 23 vCPU-minutes."]}}